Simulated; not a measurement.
{"formula": "SrMgZn2F8", "space_group": "Cmmm", "property": "phonon spectrum", "method": {"name": "harmonic phonons by finite displacements in r²SCAN", "program": "Our DFT code for the forces and phonopy 4.13 for the interpolation, with our own scripts for the force constants and sums", "known_error": "In our tests of r²SCAN, 11 of 136 crystals with a measured structure had an imaginary mode, and in 7 crystals whose lowest mode was at 20i to 73i cm⁻¹, VASP's lay within 9 cm⁻¹ of it."}, "notes": ["The force constants are from frozen waves at 10 distinct wavevectors, on a superlattice that is at least 13 Å across.", "The LO–TO splitting is from Born charges and ε∞ found by perturbation theory in our DFT code with r²SCAN.", "The optical frequencies at Γ are without the shift of the longitudinal modes.", "The zone's boundary is listed only where a wave doubles the cell.", "The dispersion's lines are in the reciprocal axes of the conventional cell, and run from Γ up to the wave that doubles the primitive cell. A point with * is interpolated, which is least sure for the lowest branches, and can make a real mode imaginary. At ζ = 0 the longitudinal modes have their shift for that direction. A mode with * that lies below the lowest calculated one may be the interpolation's own error.", "A negative frequency is an imaginary one.", "Wavevectors q are in the reciprocal axes of the conventional cell.", "The remaining notes are on the crystal's structure and ground state.", "The gap of a halide in r²SCAN is typically 25 to 35% too narrow, by our tests."], "caution": "Some of these results are doubtful; see the notes after them.", "structure": {"cell": {"a": 6.693, "b": 7.032, "c": 6.646}, "sites": [["Sr", "2a", 0, 0, 0], ["Mg", "2d", 0, 0, 0.5], ["Zn", "4l", 0, 0.5, 0.2671], ["F", "4i", 0, 0.3315, 0], ["F", "4j", 0, 0.2967, 0.5], ["F", "8o", 0.2068, 0, 0.2885]], "relaxed_in": "r²SCAN", "starting_structure": "a calculated one from the Alexandria database"}, "values": {"has_imaginary_modes": true, "most_imaginary_frequency_cm-1": -49, "most_imaginary_at": "q = (0, 1/2, 0)", "highest_frequency_cm-1": 571, "optical_frequencies_at_gamma_cm-1": [-36, -9, 88, 96, 109, 124, 138, 161, 164, 165, 169, 182, 218, 220, 220, 251, 255, 266, 279, 303, 307, 310, 323, 330, 330, 378, 398, 398, 423, 463, 464, 500, 511], "highest_longitudinal_frequency_at_gamma_cm-1": 571, "frequencies_at_zone_boundary_cm-1": {"q = (0, 0, 1/2)": [-48, 40, 46, 61, 91, 95, 96, 122, 141, 147, 152, 159, 166, 176, 183, 218, 220, 240, 252, 263, 266, 280, 309, 312, 314, 316, 326, 327, 383, 421, 425, 436, 463, 479, 502, 544], "q = (1, 0, 1/2)": [-38, 9, 31, 73, 93, 110, 115, 124, 148, 148, 149, 150, 174, 182, 186, 188, 209, 225, 243, 247, 273, 283, 286, 316, 317, 323, 328, 353, 385, 421, 421, 438, 464, 475, 476, 520], "q = (1, 0, 0)": [-37, 22, 55, 66, 69, 74, 96, 103, 141, 142, 148, 155, 160, 190, 196, 205, 209, 216, 222, 231, 282, 292, 311, 313, 324, 325, 337, 363, 380, 412, 414, 423, 467, 480, 491, 509], "q = (1/2, 1/2, 0)": [-32, 75, 76, 84, 88, 101, 109, 123, 126, 136, 137, 147, 170, 173, 195, 196, 218, 236, 253, 256, 259, 264, 285, 289, 319, 325, 331, 354, 395, 396, 428, 430, 464, 485, 512, 538], "q = (1/2, 1/2, 1/2)": [-7, 66, 93, 100, 107, 108, 114, 122, 124, 139, 141, 159, 183, 191, 204, 206, 208, 217, 238, 253, 259, 283, 284, 286, 292, 316, 330, 338, 396, 397, 418, 476, 486, 491, 502, 503]}, "dispersion_cm-1": {"(ζ, 0, 0)": {"ζ = 0": [-9, 0, 0, 0, 54, 88, 96, 109, 124, 138, 161, 164, 165, 171, 182, 218, 220, 251, 255, 261, 266, 279, 303, 307, 310, 323, 330, 330, 385, 398, 398, 423, 463, 500, 511, 571], "ζ = 1/2": [-37, 44, 70, 77, 87, 92, 110, 119, 128, 132, 141, 156, 161, 171, 176, 214, 217, 228, 236, 252, 275, 279, 282, 315, 316, 318, 323, 331, 385, 397, 416, 440, 471, 485, 515, 543], "ζ = 2/3*": [-39, 53, 63, 77, 81, 88, 104, 114, 135, 140, 143, 150, 170, 170, 190, 200, 218, 220, 224, 235, 283, 284, 305, 317, 321, 321, 325, 333, 381, 405, 423, 429, 471, 487, 507, 526], "ζ = 1": [-37, 22, 55, 66, 69, 74, 96, 103, 141, 142, 148, 155, 160, 190, 196, 205, 209, 216, 222, 231, 282, 292, 311, 313, 324, 325, 337, 363, 380, 412, 414, 423, 467, 480, 491, 509]}, "(0, ζ, 0)": {"ζ = 0": [-36, -9, 0, 0, 0, 88, 104, 109, 124, 138, 161, 164, 169, 182, 207, 218, 220, 220, 251, 266, 277, 279, 303, 308, 310, 323, 330, 378, 398, 398, 423, 460, 463, 464, 500, 511], "ζ = 5/12*": [-50, 32, 33, 58, 88, 99, 101, 120, 125, 131, 149, 153, 178, 186, 186, 218, 221, 227, 238, 242, 278, 285, 295, 310, 324, 325, 341, 379, 398, 405, 421, 423, 465, 470, 496, 518], "ζ = 1/2": [-49, 35, 38, 62, 89, 99, 108, 116, 127, 139, 146, 150, 164, 187, 190, 217, 224, 228, 234, 235, 277, 286, 299, 311, 323, 326, 346, 379, 388, 407, 418, 423, 465, 472, 495, 517], "ζ = 1": [-37, 22, 55, 66, 69, 74, 96, 103, 141, 142, 148, 155, 160, 190, 196, 205, 209, 216, 222, 231, 282, 292, 311, 313, 324, 325, 337, 363, 380, 412, 414, 423, 467, 480, 491, 509]}, "(0, 0, ζ)": {"ζ = 0": [-36, -9, 0, 0, 0, 88, 96, 115, 124, 138, 161, 164, 165, 169, 182, 218, 220, 251, 255, 266, 279, 303, 307, 310, 316, 323, 330, 335, 378, 398, 423, 449, 463, 464, 511, 544], "ζ = 1/4*": [-41, 21, 36, 46, 68, 79, 110, 117, 137, 139, 142, 157, 168, 175, 198, 206, 219, 246, 254, 265, 278, 295, 308, 310, 318, 319, 322, 329, 380, 413, 422, 442, 463, 471, 507, 544], "ζ = 1/2": [-48, 40, 46, 61, 91, 95, 96, 122, 141, 147, 152, 159, 166, 176, 183, 218, 220, 240, 252, 263, 266, 280, 309, 312, 314, 316, 326, 327, 383, 421, 425, 436, 463, 479, 502, 544]}}, "density_of_states": {"bin_width_cm-1": 40, "percent_of_modes": [1, 5, 12, 12, 9, 11, 7, 12, 7, 4, 6, 5, 6, 2, 0], "percent_imaginary": 2.6}, "mean_frequency_cm-1": null, "zero_point_energy_meV_per_atom": null, "vibrational_entropy_J_per_K_mol_atoms": null, "isochoric_heat_capacity_J_per_K_mol_atoms": null}, "ground_state": {"method": "r²SCAN", "program": "our DFT code", "energy_above_hull_meV_per_atom": 78, "magnetic_order": "none"}, "notes_on_the_results": {"notes": ["There are imaginary modes at 10 of the 10 wavevectors that were calculated. The lowest calculated mode is 49i cm⁻¹ at q = (0, 1/2, 0). It has 73% of its kinetic energy on F and 26% on Sr, and moves the atoms mostly along a. F moves furthest. So the crystal would distort at 0 K, unless zero-point motion prevents it. Heat can make such a structure stable, which harmonic phonons can't show.", "The sums over the modes don't count as values, since they need every mode to be real. With every imaginary mode, which is 2.6% of all, taken as a real one of the same size, the sums over the zone give a mean frequency of 250 cm⁻¹, a zero-point energy of 46.4 meV per atom, and at 298 K an entropy of 27.1 and a heat capacity of 21.6 J/(K·mol of atoms)."]}, "run_times": {"this_property": ["Our DFT code, r²SCAN single point, 57 runs: from 10 s (12 atoms, 64 k-points) to 63 s (24 atoms, 32 k-points) on 4 vCPUs (Intel Xeon), summing to 30 min.", "Our DFT code, r²SCAN single point, 24 runs (48 atoms, 16 k-points): 10 to 37 s each on 16 vCPUs, summing to 7.5 min.", "Our DFT code, r²SCAN DFPT permittivity and Born charges with their ground state (12 atoms, 72 k-points, further k-points of its own for the field's response): 15 s on 16 vCPUs (Intel Xeon).", "phonopy, phonon spectrum and thermal properties from given force constants (12 atoms): 3 s on 4 vCPUs (AMD EPYC).", "phonopy, phonon density of states from given force constants (12 atoms): 2 s on 4 vCPUs (AMD EPYC).", "phonopy, phonon dispersion from given force constants (12 atoms): 2 s on 4 vCPUs (AMD EPYC).", "Together these used 4.1 vCPU-hours."]}}